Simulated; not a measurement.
{"formula": "Mn2Fe", "space_group": "C2/c", "property": "plasma frequency and Fermi velocity", "method": {"name": "r²SCAN", "program": "The DFT code and BoltzTraP2 26.3.1", "known_error": "In our tests on 28 metals, its plasma frequencies missed the measured ones by 13% in the median and were mostly too high, most of all in the magnets Fe and FeSn, at 1.7 and 2.6 times the measured."}, "notes": ["BoltzTraP2 interpolated the bands from 14431 irreducible k-points. The sums over the Fermi surface are at 300 K, without spin–orbit coupling, averaged over magnetic domains. The plasma frequency is Drude's, unscreened. All electrons are taken to have one mean free path λ, which isn't calculated. Correlations that make electrons heavier are left out.", "These are the figures of the magnetic order that is given, and can change much with that order.", "The remaining notes are on the crystal's structure and ground state.", "r²SCAN puts the magnetic metals Cr, Fe and Co too low in energy beside many of their compounds, so one that has been made can seem unstable, most of all where that element is among its competing phases.", "r²SCAN can give a metal moments that are too large, or that the real one lacks, and can choose the wrong order.", "r²SCAN's large moments on Mn made several metals' volumes over 5% too large in our tests."], "caution": "The crystal's structure or ground state is in some doubt; see the notes after the results.", "values": {"plasma_frequency_eV": 2.93, "rms_fermi_velocity_1e5_m_per_s": 2.63, "resistivity_times_mean_free_path_1e-16_ohm_m2": 16.4, "lowest_plasma_frequency_eV": 2.61, "highest_plasma_frequency_eV": 3.16, "resistivity_times_mean_free_path_along_best_axis_1e-16_ohm_m2": 13.7, "resistivity_times_mean_free_path_along_worst_axis_1e-16_ohm_m2": 20.0}, "structure": {"cell": {"a": 7.988, "b": 4.529, "c": 5.03, "beta": 121.46}, "sites": [["Mn", "8f", 0.1669, 0.0885, 0.252], ["Fe", "4e", 0, 0.579, 0.25]], "relaxed_in": "r²SCAN", "starting_structure": "a calculated one from the Alexandria database"}, "ground_state": {"method": "r²SCAN", "program": "dft", "energy_above_hull_meV_per_atom": 133, "magnetic_order": "antiferromagnetic"}, "notes_on_the_results": {"notes": ["The plasma frequency is 3.16 eV at 5° from a, 3.00 along b and 2.61 at 5° from the normal to the ab plane, with a root mean square of 2.93. On their own k-mesh, these sums have 0.61 states per eV and atom at the Fermi level.", "The resistivity times λ is 13.7 × 10⁻¹⁶ Ω m² at 6° from a, 16.6 along b and 20.0 at 6° from the normal to the ab plane, with a harmonic mean of 16.4.", "The remaining notes are on the crystal's structure and ground state.", "Another structure of this formula, one from Alexandria in space group I4/mmm, lies 83 meV per atom below the crystal.", "In its magnetic order, a distortion strains the crystal by up to 2.4% and shifts atoms by up to 0.05 Å, which is averaged out in the structure that is given."]}, "run_times": {"this_property": ["r²SCAN single point with band energies, 55 runs (12 atoms, 576 k-points, spin-polarised): from 36 s (bands at 451 k-points) to 2.7 min (bands at 425 k-points) on 16 vCPUs (AMD EPYC), summing to 57 min.", "BoltzTraP2, band interpolation and Boltzmann transport, 3 runs (12 atoms, 20 bands): from 6 s (242 irreducible k-points) to 28 s (1,826 irreducible k-points) on 4 vCPUs (AMD EPYC), summing to 41 s.", "BoltzTraP2, band interpolation and Boltzmann transport, 2 runs (12 atoms, 20 bands): 63 s (5,101 irreducible k-points) and 12 min (14,431 irreducible k-points) on 32 vCPUs.", "Together these used 22 vCPU-hours."]}}